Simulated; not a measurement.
{"formula": "Mn2(TeO3)Br2", "space_group": "P2_1/m", "property": "effective masses", "method": {"name": "r²SCAN+U+rVV10 without spin–orbit coupling or phonons, as the bare bands' conductivity masses, averaged over each edge's carriers at 300 K", "program": "The DFT code and BoltzTraP2 26.3.1"}, "notes": ["The layers lie in the ab plane.", "A carrier's mass is the harmonic mean over directions.", "The distance to the next band is the least at one k-point, among the states within 0.1 eV of the edge.", "Spin–orbit coupling on its heavy atoms can change the masses markedly.", "The moments are held in their order, which a real crystal may have lost at 300 K. Another order, even of nearly the same energy, can halve or double a heavy mass.", "These masses can depend strongly on the U, and with the same U two codes differed by a quarter in one of our tests. Real carriers in such a crystal may hop as small polarons, which are left out.", "The remaining notes are on the crystal's structure and ground state.", "In our tests on oxides of divalent Mn or Ni, the gap in r²SCAN with a U was mostly too narrow, by up to 1.8 eV.", "r²SCAN+U+rVV10 can choose the wrong magnetic order, or give one to a crystal that really has none."], "caution": "Some of these results are doubtful; see the notes after them.", "values": {"electron_mass_mₑ": 1.8, "electron_masses_by_direction_mₑ": {"at 4° from the normal to the bc plane": 1.0, "along b": 2.5, "at 4° from c": 3.1}, "electron_mass_within_layers_mₑ": 1.5, "electron_density_of_states_mass_mₑ": 1.9, "effective_density_of_conduction_states_at_300_K_per_cm3": 6.5e+19, "distance_to_the_next_conduction_band_of_its_spin_eV": 0.22, "hole_mass_mₑ": 3.2, "hole_masses_by_direction_mₑ": {"along b": 1.5, "at 10° from [101]": 4.9, "at 15° from [10−1]": 13}, "hole_mass_within_layers_mₑ": 2.6, "hole_density_of_states_mass_mₑ": 6.4, "effective_density_of_valence_states_at_300_K_per_cm3": 4.1e+20, "distance_to_the_next_valence_band_of_its_spin_eV": 0.0}, "structure": {"cell": {"a": 5.418, "b": 6.863, "c": 8.382, "beta": 106.15}, "sites": [["Mn", "2a", 0, 0, 0], ["Mn", "2e", 0.2862, 0.25, 0.7995], ["O", "2e", 0.2646, 0.25, 0.0732], ["O", "4f", 0.2647, 0.546, 0.8555], ["Te", "2e", 0.5969, 0.25, 0.242], ["Br", "2e", 0.1589, 0.25, 0.4773], ["Br", "2e", 0.754, 0.25, 0.7589]], "relaxed_in": "r²SCAN+U+rVV10 (U = 1.7 eV on Mn)", "starting_structure": "a guess, made by putting other elements into another crystal's structure, and relaxing or resizing it with learned potentials"}, "ground_state": {"method": "r²SCAN+U+rVV10", "program": "dft", "energy_above_hull_meV_per_atom": 11, "magnetic_order": "antiferromagnetic"}, "notes_on_the_results": {"notes": ["Two bands of one spin meet at the valence top, to within 5 meV.", "The magnetic cell is twice as large as the crystal's primitive cell. That folds the bands, so the next band can be the same one, brought from another wavevector."], "on_the_method": {"known_error": "We have no test on magnets or on bands as narrow as its holes', whose masses depend strongly on the functional and the U, and whose real carriers often hop as small polarons."}}, "run_times": {"this_property": ["r²SCAN+U+rVV10 single point with band energies, 8 runs (32 atoms, 72 k-points, spin-polarised): from 37 s (bands at 1 k-point) to 5.3 min (bands at 160 k-points) on 16 vCPUs, summing to 19 min.", "BoltzTraP2, band interpolation and Boltzmann transport (32 atoms, 20 bands, 484 irreducible k-points): 5 s on 4 vCPUs (AMD EPYC).", "Together these used 5.0 vCPU-hours."]}}